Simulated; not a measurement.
{"formula": "Y4ScAg", "space_group": "P4/mmm", "property": "electric field gradients and quadrupole couplings", "method": {"name": "r²SCAN", "program": "dft", "known_error": "In our tests on 74 crystals, none a known magnet or with a U, 83 quadrupole couplings lay typically 10% from the measured ones, but small ones can be far off, and in four salts with nearly degenerate d orbitals Fe's Mössbauer splittings were mostly 1.6 to 3 times too large."}, "notes": ["The gradients are for atoms at rest. Vzz is the tensor's principal value of largest size. A coupling is the size of eQVzz/h, for the isotope's tabulated quadrupole moment Q (Stone, IAEA, INDC(NDS)-0833, 2021). A site's number counts its element's sites in the structure's order.", "The gradients are those of the magnetic state, whose order, uneven filling of the orbitals or slight distortion can give a site a gradient or an asymmetry that the structure's symmetry forbids. Where it makes a site's atoms differ, the largest is given. An NQR line leaves out the hyperfine field of that order, which would split it.", "The remaining notes are on the crystal's structure and ground state.", "r²SCAN can give a metal moments that are too large, or that the real one lacks, and can choose the wrong order."], "caution": "Some of these results are doubtful; see the notes after them.", "values": {"sites": {"Y1": {"Vzz_1e21_V_per_m2": 1.36, "asymmetry": 0.0}, "Y2": {"Vzz_1e21_V_per_m2": 1.67, "asymmetry": 0.0}, "Sc": {"Vzz_1e21_V_per_m2": 0.56, "asymmetry": 0.0, "Vzz_axis": "along c", "isotope": "45Sc", "quadrupole_coupling_size_MHz": 3.0, "highest_NQR_line_MHz": 0.642}, "Ag": {"Vzz_1e21_V_per_m2": -4.07, "asymmetry": 0.0}}}, "structure": {"cell": {"a": 3.637, "c": 13.104}, "sites": [["Y", "2g", 0, 0, 0.3614], ["Y", "2h", 0.5, 0.5, 0.1737], ["Sc", "1a", 0, 0, 0], ["Ag", "1d", 0.5, 0.5, 0.5]], "relaxed_in": "r²SCAN", "starting_structure": "a calculated one from the Alexandria database"}, "ground_state": {"method": "r²SCAN", "program": "dft", "energy_above_hull_meV_per_atom": 55, "magnetic_order": "ferrimagnetic"}, "notes_on_the_results": {"notes": ["At Y1, Y2 and Ag, a coarser mesh of k-points may change the gradient by up to a quarter, or by 0.04 × 10²¹ V/m² where it is small."]}, "run_times": {"this_property": ["r²SCAN single point with electric field gradients, 2 runs (6 atoms, spin-polarised): 28 s (1,176 k-points) and 55 s (2,312 k-points) on 16 vCPUs (AMD EPYC)."]}}